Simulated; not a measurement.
{"formula": "La3Au9Sn2", "space_group": "Immm", "property": "relaxed structure and formation energy", "method": {"name": "r²SCAN", "program": "our DFT code", "known_error": "On alloys and other crystals with few anions or none in our tests, it missed measured formation enthalpies by 0.05 eV per atom and volumes by 1.5% on average. Its competing phases and elements may have used any of our builds. Put on one zero, their energies agreed within 0.13 meV per atom in nine of ten, but about one magnetic run in fifty ended in another state."}, "notes": ["A learned potential took the relaxation's first steps, and DFT finished it. No distortion of lower symmetry was looked for, except any that an order of spins or orbitals brings, so the crystal may be unstable against one.", "The values with spin–orbit coupling rest on a further run, with no atom moved. All the others leave it out. In our tests on six compounds, our DFT code and VASP differed by 0.01 eV per atom on average in the coupling's effect on the formation energy.", "The hull is built from a list of measured and predicted phases of these elements, in the same method. Most of those were relaxed by a learned potential and then loosely by DFT, which in a few left the potential's cell as it was.", "In our tests the cohesive energies of 22 transition metals missed by 0.4 eV per atom on average, and a compound carries its elements' errors in proportion.", "The states at the Fermi level are averaged over about 0.1 eV.", "A label such as La1 counts that element's sites, in the structure's order.", "The formation energy is relative to double hcp La, fcc Au and grey Sn.", "Our list of phases has no other structure of this formula, so none was compared.", "r²SCAN puts grey tin, the reference for Sn, about 0.1 eV per atom too far below white tin, the metal (against the real difference in Mehl et al., arXiv:2010.07168). So a metal's formation energy can be about 0.1 eV too high for each Sn atom, as our fit to measured intermetallics also finds, with a wide scatter. That changes its energy above the hull only where elemental Sn is a competing phase."], "values": {"formation_energy_eV_per_atom": -0.646, "energy_above_hull_meV_per_atom": 60, "cohesive_energy_eV_per_atom": 4.15, "band_gap_eV": 0.0, "states_at_fermi_level_per_eV_per_atom": 0.46, "unenhanced_sommerfeld_coefficient_mJ_per_K2_per_mol_of_atoms": 1.08, "density_g_per_cm3": 12.75, "volume_Å3_per_atom": 22.58, "magnetic_order": "none", "formation_energy_with_spin_orbit_eV_per_atom": -0.658, "band_gap_with_spin_orbit_eV": 0.0, "states_at_fermi_level_with_spin_orbit_per_eV_per_atom": 0.46, "dimensions_of_bonding": 3, "is_polar": false, "nearest_neighbours_Å": {"Au–Au": 2.7, "Au–Sn": 2.78, "La–Au": 3.23}, "neighbours": {"La1": "12 Au (8 at 3.42 and 4 at 3.49 Å), 4 Sn at 3.85 Å and 2 La at 4.01 Å", "La2": "14 Au at 3.23 to 3.79 Å, 2 Sn at 3.43 Å and 1 La at 4.01 Å", "Au1": "4 Au at 2.87 Å, 4 Sn at 3.03 Å and 4 La at 3.61 Å [cuboctahedron]", "Au2": "4 Au (2 at 2.79, 1 at 2.87 and 1 at 2.88 Å), 2 Sn at 2.97 Å and 4 La (2 at 3.27, 1 at 3.49 and 1 at 3.61 Å)", "Au3": "4 Au (1 at 2.70, 2 at 2.79 and 1 at 2.88 Å), 1 Sn at 2.78 Å and 4 La (2 at 3.23 and 2 at 3.42 Å)", "Sn": "8 Au (2 at 2.78, 4 at 2.97 and 2 at 3.03 Å) and 4 La (2 at 3.43 and 2 at 3.85 Å)"}, "shortest_distances_of_other_pairs_Å": {"Sn–Sn": 3.98}, "lowest_mixture_of_other_formulas": [{"formula": "La14Au51", "space_group": "P-6", "share_of_atoms": 0.637, "formation_energy_eV_per_atom": -0.712, "structure_is_from": "the Materials Project"}, {"formula": "LaAu2Sn2", "space_group": "P2_1/m", "share_of_atoms": 0.329, "formation_energy_eV_per_atom": -0.669, "structure_is_from": "our own calculations"}, {"formula": "LaAuSn", "space_group": "P6_3mc", "share_of_atoms": 0.034, "formation_energy_eV_per_atom": -0.956, "structure_is_from": "the Materials Project"}], "energy_above_that_mixture_meV_per_atom": 60}, "structure": {"cell": {"a": 4.563, "b": 10.177, "c": 13.619}, "sites": [["La", "2a", 0, 0, 0], ["La", "4i", 0, 0, 0.2945], ["Au", "2d", 0.5, 0, 0.5], ["Au", "8l", 0, 0.2878, 0.1389], ["Au", "8l", 0, 0.3672, 0.3415], ["Sn", "4h", 0, 0.1955, 0.5]], "relaxed_in": "r²SCAN", "before_relaxation": {"source": "a calculated one from the Alexandria database", "space_group": "Immm", "cell": {"a": 4.592, "b": 10.252, "c": 13.707}, "sites": [["La", "2a", 0, 0, 0], ["La", "4i", 0, 0, 0.2907], ["Au", "2d", 0.5, 0, 0.5], ["Au", "8l", 0, 0.2893, 0.1408], ["Au", "8l", 0, 0.3672, 0.3448], ["Sn", "4h", 0, 0.1884, 0.5]]}}, "notes_on_the_results": {"notes": ["No lower state came from starting with parallel or opposed spins."]}, "run_times": {"relaxation_and_ground_state": ["The learned potential PET-MAD, first guess at the structure, which DFT may not use (14 atoms): 8 s on 4 vCPUs (AMD EPYC).", "Our DFT code, r²SCAN single point, 6 runs (14 atoms): from 13 s (96 k-points, light settings) to 37 s (96 k-points, spin-polarised, light settings) on 4 vCPUs (Intel Xeon), summing to 2.7 min.", "Our DFT code, r²SCAN single point, 5 runs: from 9 s (14 atoms, 288 k-points) to 25 s (28 atoms, 48 k-points, spin-polarised, light settings) on 16 vCPUs, summing to 94 s.", "Our DFT code, r²SCAN relaxation (14 atoms, 135 k-points, 7 steps): 18 s on 16 vCPUs (Intel Xeon).", "Our DFT code, r²SCAN single point with band energies (14 atoms, 135 k-points, bands at 148 k-points): 28 s on 16 vCPUs (Intel Xeon).", "Our DFT code, r²SCAN single point with density of states (14 atoms, 81 k-points, 648-point k-mesh for the density of states): 14 s on 16 vCPUs (Intel Xeon).", "Our DFT code, r²SCAN+SOC single point with density of states (14 atoms, 81 k-points, 648-point k-mesh for the density of states): 75 s on 16 vCPUs (Intel Xeon).", "Together these used 72 vCPU-minutes."]}}